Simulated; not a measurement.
{"formula": "CuFe2O4", "space_group": "Imma", "property": "formation and cohesive energy", "units": {"formation energy": "eV per atom", "cohesive energy": "eV per atom"}, "notes": ["These energies are for 0 K, without zero-point motion, and without spin–orbit coupling unless their method names it.", "The starting structure is a guess, made by putting its elements into the structure of NiFe2O4 from the Materials Project, with 14 atoms in the primitive cell.", "CuFe₂O₄ is a mostly inverse spinel, cubic when quenched and tetragonal when cooled slowly, with Cu and Fe mixed on the octahedral sites. This is an ordered model of the wholly inverse one, in Imma.", "The ground states with a U are in r²SCAN+U (U = 2.5 eV on Fe) and PBE+U (U = 3.5 eV on Fe).", "Each ground state has the lowest of a few collinear magnetic orders, which needn't be the real crystal's.", "A method without structure_from relaxed the crystal itself. Its time sums all of its runs on this crystal, with any search of magnetic orders. A method with structure_from starts from that ground state, whose runs its time leaves out, and so does one with relaxed_again_from, which then relaxes the crystal by its own method. Runs on elements and free atoms, which many crystals share, are mostly left out too. Machines differ, so like runs' times can differ severalfold. K-points are counted before symmetry."], "notes_on_several_methods": [{"methods": ["LDA", "BLYP", "PBE", "PBEsol", "revPBE", "RPBE", "PBE+D3", "revPBE+D3"], "note": "The ground state's runs didn't search the filling of the open d or f shell, so a state of lower energy, perhaps with a gap, may have been missed."}], "caution": "Some of these results are doubtful; see the notes after them.", "calculated": {"the local density approximation": [{"method": "LDA", "program": "dft", "notes": ["Its PAW files were made for PBE, and in tests two programs' LDA formation energies typically differed by 0.01 eV per atom, and by 0.02 in oxides."], "values": {"formation energy": -1.237}, "magnetic_order": "ferrimagnetic", "vCPU_hours": 2.1, "longest_run": "LDA single point (14 atoms, 144 k-points, spin-polarised, light settings): 80 s on 4 vCPUs (Intel Xeon)"}], "GGAs": [{"method": "BLYP", "program": "dft", "values": {"formation energy": -1.17}, "magnetic_order": "ferrimagnetic", "vCPU_hours": 3.6, "longest_run": "BLYP relaxation (14 atoms, 245 k-points, spin-polarised, 10 steps): 2.4 min on 16 vCPUs (Intel Xeon)"}, {"method": "PBE", "program": "dft", "values": {"formation energy": -1.047}, "magnetic_order": "ferrimagnetic", "vCPU_hours": 2.8, "longest_run": "PBE single point (14 atoms, 5×5×5 k-mesh, spin-polarised, light settings): 1.8 min on 4 vCPUs (AMD EPYC)"}, {"method": "PBEsol", "program": "dft", "values": {"formation energy": -1.069}, "magnetic_order": "ferrimagnetic", "vCPU_hours": 3.0, "longest_run": "PBEsol single point (14 atoms, 5×5×5 k-mesh, spin-polarised, light settings): 3.4 min on 4 vCPUs (Intel Xeon)", "notes_on_the_results": {"notes": ["Its formation energy is from fcc Cu (space group Fm-3m), hcp Fe (space group P6_3/mmc, antiferromagnetic in PBEsol, unlike the real metal; PBEsol puts this form 37 meV per atom lower than bcc Fe) and O₂ molecules."]}}, {"method": "revPBE", "program": "dft", "values": {"formation energy": -0.94}, "magnetic_order": "ferrimagnetic", "vCPU_hours": 3.3, "longest_run": "revPBE single point (14 atoms, 5×5×5 k-mesh, spin-polarised, light settings): 2.6 min on 4 vCPUs (Intel Xeon)"}, {"method": "RPBE", "program": "dft", "values": {"formation energy": -0.943}, "magnetic_order": "ferrimagnetic", "vCPU_hours": 4.2, "longest_run": "RPBE relaxation (28 atoms, 120 k-points, spin-polarised, 9 steps): 2.1 min on 16 vCPUs (Intel Xeon)"}], "GGAs with dispersion forces": [{"method": "PBE+D3", "program": "dft", "caution": "Some of these results are doubtful; see the notes after them.", "values": {"formation energy": -1.071}, "magnetic_order": "ferrimagnetic", "vCPU_hours": 3.2, "longest_run": "PBE+D3 single point (14 atoms, 128 k-points, spin-polarised, light settings): 81 s on 4 vCPUs (AMD EPYC)"}, {"method": "revPBE+D3", "program": "dft", "caution": "Some of these results are doubtful; see the notes after them.", "values": {"formation energy": -0.99}, "magnetic_order": "ferrimagnetic", "vCPU_hours": 2.5, "longest_run": "revPBE+D3 single point (14 atoms, 72 k-points, spin-polarised): 3.0 min on 4 vCPUs (Intel Xeon)"}], "meta-GGAs": [{"method": "r²SCAN", "program": "dft", "values": {"formation energy": -1.398, "cohesive energy": 4.91}, "magnetic_order": "ferrimagnetic", "vCPU_hours": 1.6, "longest_run": "r²SCAN single point (14 atoms, 72 k-points, spin-polarised, light settings): 54 s on 4 vCPUs (AMD EPYC)"}, {"method": "r²SCAN+D3", "program": "dft", "caution": "Some of these results are doubtful; see the notes after them.", "values": {"formation energy": -1.412}, "magnetic_order": "ferrimagnetic", "vCPU_hours": 1.6, "longest_run": "r²SCAN+D3 relaxation (14 atoms, 5×5×5 k-mesh, spin-polarised, 6 steps): 46 s on 16 vCPUs (Intel Xeon)"}, {"method": "r²SCAN+D4", "program": "dft", "values": {"formation energy": -1.442}, "magnetic_order": "ferrimagnetic", "vCPU_hours": 1.6, "longest_run": "r²SCAN+D4 single point (14 atoms, 245 k-points, spin-polarised): 54 s on 4 vCPUs (AMD EPYC)"}, {"method": "r²SCAN+rVV10", "program": "dft", "values": {"formation energy": -1.436, "cohesive energy": 5.06}, "magnetic_order": "ferrimagnetic", "vCPU_hours": 2.1, "longest_run": "r²SCAN+rVV10 relaxation (14 atoms, 5×5×5 k-mesh, spin-polarised, 6 steps): 91 s on 16 vCPUs (AMD EPYC)"}], "functionals with a Hubbard U": [{"method": "PBE+U", "program": "dft", "is_fitted_to_such_measurements": true, "notes": ["The reference energies of O₂, F₂, Cl₂ and each metal with a U, and most values of U, were fitted to measured formation enthalpies, which may have included this crystal's."], "values": {"formation energy": -1.383}, "magnetic_order": "ferrimagnetic", "vCPU_hours": 1.6, "longest_run": "PBE+U single point (28 atoms, 36 k-points, spin-polarised, light settings): 54 s on 4 vCPUs (AMD EPYC)"}, {"method": "r²SCAN+U", "program": "dft", "is_fitted_to_such_measurements": true, "notes": ["The reference energies of O₂, F₂, Cl₂ and each metal with a U, and most values of U, were fitted to measured formation enthalpies, which may have included this crystal's."], "values": {"formation energy": -1.413}, "magnetic_order": "ferrimagnetic", "vCPU_hours": 1.5, "longest_run": "r²SCAN+U single point (14 atoms, 72 k-points, spin-polarised): 95 s on 4 vCPUs (AMD EPYC)"}], "hybrid functionals": [{"method": "B3LYP", "program": "dft", "values": {"formation energy": -1.492}, "magnetic_order": "ferrimagnetic", "vCPU_hours": 3.9, "longest_run": "B3LYP relaxation (14 atoms, 48 k-points, spin-polarised, 6 steps): 2.0 min on 16 vCPUs (Intel Xeon)"}, {"method": "HSE06", "program": "dft", "values": {"formation energy": -1.446}, "magnetic_order": "ferrimagnetic", "vCPU_hours": 3.6, "longest_run": "HSE06 single point (14 atoms, 48 k-points, spin-polarised): 2.0 min on 16 vCPUs (Intel Xeon)"}, {"method": "HSE06+D3", "program": "dft", "caution": "Some of these results are doubtful; see the notes after them.", "values": {"formation energy": -1.457}, "magnetic_order": "ferrimagnetic", "vCPU_hours": 4.7, "longest_run": "HSE06+D3 relaxation (14 atoms, 4×4×4 k-mesh, spin-polarised, 5 steps): 2.2 min on 16 vCPUs (AMD EPYC)"}, {"method": "HSEsol", "program": "dft", "values": {"formation energy": -1.478}, "magnetic_order": "ferrimagnetic", "vCPU_hours": 6.4, "longest_run": "HSEsol relaxation (14 atoms, 48 k-points, spin-polarised, 5 steps): 4.7 min on 16 vCPUs (Intel Xeon)"}, {"method": "PBE0", "program": "dft", "values": {"formation energy": -1.456}, "magnetic_order": "ferrimagnetic", "vCPU_hours": 3.8, "longest_run": "PBE0 single point (14 atoms, 48 k-points, spin-polarised): 1.9 min on 16 vCPUs (AMD EPYC)"}, {"method": "r²SCAN0", "program": "dft", "values": {"formation energy": -1.727}, "magnetic_order": "ferrimagnetic", "vCPU_hours": 4.3, "longest_run": "r²SCAN0 relaxation (14 atoms, 48 k-points, spin-polarised, 6 steps): 2.3 min on 16 vCPUs (AMD EPYC)"}, {"method": "r²SCANh", "program": "dft", "values": {"formation energy": -1.522}, "magnetic_order": "ferrimagnetic", "vCPU_hours": 3.3, "longest_run": "r²SCANh single point (14 atoms, 48 k-points, spin-polarised): 92 s on 16 vCPUs (AMD EPYC)"}]}, "notes_on_the_results": {"notes_on_several_methods": [{"methods": ["PBE+D3", "revPBE+D3", "r²SCAN+D3", "HSE06+D3"], "note": "D3's coefficients change steeply with this crystal's size, which may have given it a false cell, energy, modulus or magnetic order."}, {"methods": ["r²SCAN", "r²SCAN+D3", "r²SCAN+D4", "r²SCAN+rVV10", "r²SCAN+U"], "note": "r²SCAN binds monovalent Cu in oxides too weakly against divalent Cu and the metal."}]}}